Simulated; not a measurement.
{"formula": "AgCrP2O7", "space_group": "P2_1/c", "property": "refractive index and optical absorption", "method": {"name": "r²SCAN+U by independent particles, moved to HSE06's gap, without excitons, local fields, phonons or spin–orbit coupling", "program": "dft", "known_error": "We have no test on magnets, and in our tests on 54 other crystals with direct gaps over 1.2 eV, it missed the refractive index measured below the gap by 3% on average."}, "notes": ["In a magnet one shift for all transitions is crude, and those within an ion's own shell, which colour many such crystals, are missing.", "The onsets share the error of HSE06's gap. In our tests on 44 magnetic insulators of 3d metals, HSE06 missed the measured gap, mostly an edge of absorption, by 0.7 eV on average, and was usually too wide.", "Coordinates of k are in the reciprocal axes of the conventional cell.", "The remaining notes are on the crystal's structure and ground state.", "In our tests on oxides, the gap in r²SCAN with a U missed measured ones by 0.5 eV on average, and was about as often too wide as too narrow.", "r²SCAN+U can choose the wrong magnetic order, or give one to a crystal that really has none."], "values": {"refractive_index_at_long_wavelengths": 1.77, "electronic_permittivity": 3.13, "refractive_index_at_589_nm": 1.79, "refractive_index_at_589_nm_by_polarisation": {"nearly perpendicular to the bc plane": 1.78, "at 9° from c": 1.8, "along b": 1.8}, "birefringence_at_long_wavelengths": 0.023, "birefringence_at_589_nm": 0.023, "abbe_number": 48, "onset_of_direct_absorption_at_1_per_μm_eV": 4.88, "onset_above_band_gap_eV": 0.17, "onset_of_direct_absorption_at_10_per_μm_eV": 5.83, "direct_absorption_at_589_nm_per_μm": 0, "efficiency_of_an_ideal_solar_cell_0.5_μm_thick_by_direct_absorption_percent": 0.0}, "structure": {"cell": {"a": 7.323, "b": 7.949, "c": 9.504, "beta": 111.84}, "sites": [["Ag", "4e", 0.2007, 0.0282, 0.1847], ["Cr", "4e", 0.2402, 0.0057, 0.7506], ["P", "4e", 0.1749, 0.7067, 0.9533], ["P", "4e", 0.4233, 0.2468, 0.0443], ["O", "4e", 0.0348, 0.584, 0.8445], ["O", "4e", 0.1443, 0.6099, 0.3989], ["O", "4e", 0.1846, 0.6967, 0.1153], ["O", "4e", 0.307, 0.2076, 0.8791], ["O", "4e", 0.3124, 0.1325, 0.6044], ["O", "4e", 0.383, 0.6518, 0.9467], ["O", "4e", 0.4918, 0.0884, 0.1422]], "relaxed_in": "r²SCAN+U (U = 1 eV on Cr)", "starting_structure": "a guess, made by putting other elements into another crystal's structure, and relaxing or resizing it with learned potentials"}, "ground_state": {"method": "r²SCAN+U", "program": "dft", "energy_above_hull_meV_per_atom": 0, "magnetic_order": "antiferromagnetic"}, "notes_on_the_results": {"notes": ["Every transition is moved up by 1.57 eV, which makes the least direct gap 4.83 eV, as in HSE06. The band gap in HSE06 is 4.71 eV, and without phonons nothing is absorbed between the two.", "The transition across r²SCAN+U's least direct gap, at a point near k = (0.47, 0.12, −0.28), is forbidden or nearly so: its Kane energy 2|p|²/m is under 0.01 eV. No transition at that point up to 3.0 eV higher has a mean Kane energy of 1 eV.", "The polarisations' onsets lie close together: their spread, from where one reaches 1 per μm to where all do, is 0.05 eV.", "Up to 12 eV, the mean ε₂, smoothed by 0.1 eV, has 5 peaks, of which the lowest in energy and the most prominent are 0.51 at 5.2 eV, 1.4 at 6.7 eV, 2.1 at 7.5 eV and 2.8 at 11.0 eV."]}, "run_times": {"this_property": ["HSE06 single point with band energies (44 atoms, 12 k-points, bands at 9 k-points, spin-polarised): 1.8 min on 16 vCPUs (AMD EPYC).", "r²SCAN+U single point with independent-particle optics (44 atoms, 80 k-points, 307 bands, k·p interpolation between the k-points, spin-polarised): 4.0 min on 16 vCPUs (AMD EPYC).", "r²SCAN+U single point with independent-particle optics (44 atoms, 80 k-points, 1 k-point for the optics, 85 empty bands, spin-polarised): 2.4 min on 16 vCPUs (AMD EPYC).", "Together these used 2.2 vCPU-hours."]}}